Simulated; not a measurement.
{"subject": "A step of wet etching: the Sn–O bond of Sn(OH)₃–OSn(OH)₃, attacked in water by F⁻, with 4 further water molecules", "context": "The cluster is a free molecule that stands for one site of SnO₂, with no lattice to hold it. A metal starts with at most four neighbours here, fewer than it has in many solids, and so may react far more easily than its film. Its levels include its uptake of water, which is taken to be fast, so they aren't like for like with a nonmetal's. It can take up only the case's own few waters, which it shares with any second metal, so it may still have too few. The etchant is met in ammonium fluoride and buffered HF. Clusters and etchants are crossed systematically, so this needn't be a workable etch, and one step's rate isn't a film's etch rate.", "cluster_smiles": "[OH][Sn]([OH])([OH])[O:2][Sn:1]([OH])([OH])[OH]", "etchant_smiles": "[F-:3]", "numbered_atoms": "1 is the centre, 2 leaves it, and 3 or an atom like it attacks. Protons on N, O, S and halogens are free to move, so the names are of the starting forms.", "total_charge": -1, "method": {"search": "A learned potential (OrbMol-v2), with a correction for the solvent that we fitted to DFT, searched at random for the complexes, intermediates and saddles, with protons passing directly or by way of the other molecules. It kept only paths on which the named etchant breaks the named bond, though a water may bind the centre too, and which leave the cluster's other bonds whole. So an attack by another of the molecules, on another bond or on a capping group may be faster. It also left out structures with a further bridge to a metal, which can be much lower. Most of that search ran on a quicker network that we taught to copy the potential, which then refined the lowest. A second search tried more of the waters on each metal, and other ways of sharing them and their protons, at the minima and saddles of the likelier paths, and a third did so again at those that then seemed to decide the barrier. DFT converged those that seemed clearly lower, and ωB97M-V chose among them. B3LYP-D4 binds each of a metal's ligands about 10 kJ/mol more weakly than ωB97M-V. That, and its liking for H₃O⁺, were then allowed for in choosing those forms, the paths and the side wells. All structures are closed shells, so no path by way of radicals, or of the solid's own electrons and holes, was searched.", "structures_and_vibrations": "B3LYP-D4 in PySCF, in a C-PCM continuum of water with SMD's radii (but at least 2 Å for metals), then converged the lowest candidates, followed each saddle downhill to both its ends by relaxations in short steps, and gave the vibrations, by differences of its forces. Its basis is def2-SVP on H to F, and def2-TZVP on heavier atoms without the main groups' f functions, with diffuse functions on N, chalcogens and halogens. Every structure, vibration and energy here is from DFT or beyond. ", "energies": "Final energies are single points by PySCF, in the def2-TZVPD basis with density fitting, in SMD's continuum of water at 25 °C, with SMD18's radii for Br and I and at least 2 Å for each metal. Elements past Kr have def2's scalar-relativistic core potentials, and there is no other relativity, no spin–orbit coupling and no counterpoise correction. The second continuum is C-PCM, with 1.2 times the van der Waals radii (1.32 Å for H, and at least 2.4 Å for metals) and no surface tensions. The values in a vacuum are on the same structures. There most ions with two or more negative charges don't bind their last electrons, which only the basis holds in. CCSD(T) is a composite estimate of its basis limit in a vacuum, with ωB97M-V's solvation energy added: Hartree–Fock in quadruple zeta, MP2's correlation extrapolated from triple and quadruple zeta (both by PySCF), and Psi4's DLPNO-CCSD(T) less its local MP2 in triple zeta, with its normal cut-offs, but for a tight one on pairs and looser ones on triples. The bases are jun-cc-pV(n+d)Z for H, B to F and Al to Cl, cc-pwCVnZ for the d block, and aug-cc-pwCVnZ less its highest diffuse shell for the heavier p block, with core potentials from Cu on. The d block's outer cores and the heavier p block's d shells are correlated, and other cores are frozen. On 14 small reactions of ours, the local approximation was 0.014 eV (0.6% of their mean size) from canonical CCSD(T) on average, and at most 0.04 eV (3%), and bound every complex a little too weakly.", "charges_and_bond_orders": "Charges, Wiberg's bond orders (both in intrinsic atomic orbitals) and frontier levels are ωB97M-V's in SMD. Atoms are numbered by their lines in that point's own structure, and angles are in degrees.", "free_energies": "A free energy adds to each method's energy the zero-point and thermal terms of a rigid rotor and harmonic oscillator, with Grimme's free-rotor entropy for soft modes, at 1 mol/L. Each state is the lowest arrangement that was found for it, with no symmetry number or entropy of conformers, so values are for one bond. Changes of conformer and of hydrogen bonds, the moves of protons away from an intermediate's centre or within the reactants' and products' complexes, and a metal's uptake of water are all taken to be fast.", "barriers_and_rates": "The barrier is the largest rise in free energy along the path, from the separate reactants, their complex, or any intermediate that is reached before that rise's top. B3LYP-D4, with estimated thermal terms, judges which minima off the path are so reached. But where such a minimum seemed deep enough to raise the barrier, and its way in lay within about 30 kJ/mol of that top, ωB97M-V at 25 °C settles it for all methods. Every method's barrier is along the path that is lowest by ωB97M-V, which needn't be its own lowest. Rates are Eyring's, with no tunnelling or recrossing. The continuum is that of pure water at 25 °C at every temperature, which is a rough stand-in for a hot or concentrated bath, and its own entropy is counted in the energy. Bringing molecules together costs a gas's entropy here, so a barrier from the separate reactants probably grows too fast with temperature, by roughly 15 kJ/mol in 100 K, and these rates give no reliable activation energy."}, "known_errors": "These calculations missed their check against measurements, in every method. On 31 measured rates of molecules in water, ωB97M-V's barriers are 13 kJ/mol (17%) off on average, which is over a hundredfold in rate. It orders 49 of 53 clearly different pairs of molecules' rates rightly, but its differences are about as far off as the measured ones are large. Against 19 etch rates of Si, Ge and their compounds, each taken as one site's barrier, it's 27 kJ/mol (30%) off, and orders only 16 of 21 clear pairs rightly, so it doesn't predict selectivities. Its 22 activation energies are 30 kJ/mol (51%) too low on average. No molecule tested an oxidation, fluoride's attack on Si, or any bond of Si or Ge but Si–O, and nothing tested HfO₂, ZrO₂, a low-k film or any III–V compound but AlN. For metals, ωB97M-V's barriers are 15 kJ/mol (29%) too low on average for eight exchanges on dissolved Al and Ga. Against nine etch rates of metals' oxides they are 44 (54%) too low, and order only 8 of 14 clear pairs rightly. In our own tests, three new searches in place of the one, with an earlier and less thorough way of following them up, moved 102 barriers by 4 kJ/mol (6%) on average, 13 of them by over 10, and by at most 26. Converging and vibrating the structures again in a triple-zeta basis on every atom moved 21 smaller cases' barriers by 1.2 kJ/mol (1.4%) on average, and by at most 4. The forces leave out the grid's response. Adding it, on a finer grid, moved 34 structures' free energies by 0.3 kJ/mol on average (0.4% of a typical barrier), and by at most 3.", "separate_reactants": {"about": "The zero of every level is the cluster alone at 1 mol/L, and the etchant together with its waters at 1 mol/L, each in the continuum. Its metal has taken up no more water there, so the other levels include any that it then binds. The etchant's waters are arranged as in a further search, for forms with fewer hydrogen bonds, whose softer vibrations lower the free energy. ", "cluster": {"centre": "Sn6", "centre's_charge": 2.04, "centre's_neighbours": [{"atoms": "Sn6–O5", "group": "O(Sn), which leaves", "length_ang": 1.967, "bond_order": 0.71, "charge": -1.03, "hydrogen_bonds_accepted": 0}, {"atoms": "Sn6–O7", "group": "OH", "length_ang": 1.975, "bond_order": 0.72, "charge": -0.91, "hydrogen_bonds_accepted": 0, "angle_from_the_leaving_atom": 105}, {"atoms": "Sn6–O8", "group": "OH", "length_ang": 1.995, "bond_order": 0.66, "charge": -0.9, "hydrogen_bonds_accepted": 1, "angle_from_the_leaving_atom": 103}, {"atoms": "Sn6–O9", "group": "OH", "length_ang": 1.979, "bond_order": 0.71, "charge": -0.91, "hydrogen_bonds_accepted": 0, "angle_from_the_leaving_atom": 114}], "highest_filled_eV": -11.376, "lowest_empty_eV": -0.592}, "etchant_with_its_waters": {"molecules": "F⁻ + 4 H₂O", "highest_filled_eV": -11.175, "imaginary_modes_counted_as_real_per_cm": ["52i", "10i"]}}, "mechanism": "binding first: the metal takes a new group, beside its waters or in place of one, and the bond breaks afterwards", "lowest_path_found": [{"point": "the reactants' complex", "molecules": "Sn₂H₁₄O₁₁ + F⁻", "free_energy_at_25_C_kJ_per_mol": {"ωB97M-V": -79.7, "PBE0-D3(BJ)": -63.5, "r²SCAN-D4": -99.3, "LC-ωPBE-D3(BJ)": -73.2, "ωB97M-V in C-PCM": -101.7}, "energy_without_thermal_terms_by_ωB97M-V_kJ_per_mol": -175.8, "centre": "Sn6", "centre's_charge": 1.96, "centre's_neighbours": [{"atoms": "Sn6–O5", "group": "OH(Sn), which leaves", "length_ang": 2.124, "bond_order": 0.43, "charge": -0.88, "hydrogen_bonds_accepted": 0}, {"atoms": "Sn6–O7", "group": "OH", "length_ang": 2.058, "bond_order": 0.53, "charge": -0.89, "hydrogen_bonds_accepted": 1, "angle_from_the_leaving_atom": 86}, {"atoms": "Sn6–O8", "group": "OH", "length_ang": 2.026, "bond_order": 0.61, "charge": -0.96, "hydrogen_bonds_accepted": 0, "angle_from_the_leaving_atom": 179}, {"atoms": "Sn6–O9", "group": "OH₂", "length_ang": 2.174, "bond_order": 0.37, "charge": -0.77, "hydrogen_bonds_accepted": 0, "angle_from_the_leaving_atom": 86}, {"atoms": "Sn6–O12", "group": "OH₂", "length_ang": 2.183, "bond_order": 0.35, "charge": -0.75, "hydrogen_bonds_accepted": 0, "angle_from_the_leaving_atom": 87}, {"atoms": "Sn6–O13", "group": "OH", "length_ang": 2.023, "bond_order": 0.61, "charge": -0.96, "hydrogen_bonds_accepted": 0, "angle_from_the_leaving_atom": 90}]}, {"point": "saddle 1", "what": "Between the two ends of its descents, Sn6–F10 forms.", "unstable_mode_per_cm": "82i", "that_mode_mostly_changes": ["Sn6–F10"], "free_energy_at_25_C_kJ_per_mol": {"ωB97M-V": -50.4, "PBE0-D3(BJ)": -36.9, "r²SCAN-D4": -68.5, "LC-ωPBE-D3(BJ)": -42.0, "ωB97M-V in C-PCM": -75.3}, "energy_without_thermal_terms_by_ωB97M-V_kJ_per_mol": -154.4, "centre": "Sn6", "centre's_charge": 1.96, "centre's_neighbours": [{"atoms": "Sn6–O5", "group": "OH(Sn), which leaves", "length_ang": 2.157, "bond_order": 0.39, "charge": -0.85, "hydrogen_bonds_accepted": 0}, {"atoms": "Sn6–O7", "group": "OH", "length_ang": 2.026, "bond_order": 0.58, "charge": -0.89, "hydrogen_bonds_accepted": 1, "angle_from_the_leaving_atom": 89}, {"atoms": "Sn6–O8", "group": "OH", "length_ang": 2.037, "bond_order": 0.6, "charge": -0.97, "hydrogen_bonds_accepted": 0, "angle_from_the_leaving_atom": 174}, {"atoms": "Sn6–O9", "group": "OH", "length_ang": 2.019, "bond_order": 0.6, "charge": -0.91, "hydrogen_bonds_accepted": 1, "angle_from_the_leaving_atom": 86}, {"atoms": "Sn6–F10", "group": "F", "length_ang": 3.027, "bond_order": 0.06, "charge": -0.68, "hydrogen_bonds_accepted": 2, "angle_from_the_leaving_atom": 74}, {"atoms": "Sn6–O13", "group": "OH", "length_ang": 2.005, "bond_order": 0.66, "charge": -0.94, "hydrogen_bonds_accepted": 0, "angle_from_the_leaving_atom": 87}]}, {"point": "intermediate 1", "what": "an intermediate with the bond whole, and a new group other than water on the metal", "molecules": "Sn₂H₁₂O₁₀F⁻ + H₂O", "free_energy_at_25_C_kJ_per_mol": {"ωB97M-V": -119.8, "PBE0-D3(BJ)": -98.1, "r²SCAN-D4": -134.1, "LC-ωPBE-D3(BJ)": -110.1, "ωB97M-V in C-PCM": -139.5}, "energy_without_thermal_terms_by_ωB97M-V_kJ_per_mol": -219.0, "centre": "Sn6", "centre's_charge": 1.98, "centre's_neighbours": [{"atoms": "Sn6–O5", "group": "OH(Sn), which leaves", "length_ang": 2.123, "bond_order": 0.42, "charge": -0.85, "hydrogen_bonds_accepted": 0}, {"atoms": "Sn6–O7", "group": "OH", "length_ang": 2.029, "bond_order": 0.6, "charge": -0.97, "hydrogen_bonds_accepted": 0, "angle_from_the_leaving_atom": 92}, {"atoms": "Sn6–O8", "group": "OH", "length_ang": 2.027, "bond_order": 0.6, "charge": -0.97, "hydrogen_bonds_accepted": 0, "angle_from_the_leaving_atom": 172}, {"atoms": "Sn6–O9", "group": "OH₂", "length_ang": 2.194, "bond_order": 0.34, "charge": -0.74, "hydrogen_bonds_accepted": 0, "angle_from_the_leaving_atom": 87}, {"atoms": "Sn6–F10", "group": "F", "length_ang": 2.051, "bond_order": 0.41, "charge": -0.67, "hydrogen_bonds_accepted": 1, "angle_from_the_leaving_atom": 84}, {"atoms": "Sn6–O12", "group": "OH", "length_ang": 2.06, "bond_order": 0.51, "charge": -0.9, "hydrogen_bonds_accepted": 1, "angle_from_the_leaving_atom": 85}]}, {"point": "saddle 2", "what": "Between the two ends of its descents, Sn6–O5 breaks.", "unstable_mode_per_cm": "54i", "that_mode_mostly_changes": ["O5–Sn6"], "free_energy_at_25_C_kJ_per_mol": {"ωB97M-V": -64.0, "PBE0-D3(BJ)": -48.2, "r²SCAN-D4": -78.0, "LC-ωPBE-D3(BJ)": -54.9, "ωB97M-V in C-PCM": -93.8}, "energy_without_thermal_terms_by_ωB97M-V_kJ_per_mol": -166.0, "centre": "Sn6", "centre's_charge": 2.0, "centre's_neighbours": [{"atoms": "Sn6–O5", "group": "OH(Sn), which leaves", "length_ang": 3.185, "bond_order": 0.04, "charge": -0.91, "hydrogen_bonds_accepted": 1}, {"atoms": "Sn6–O7", "group": "OH", "length_ang": 1.997, "bond_order": 0.66, "charge": -0.97, "hydrogen_bonds_accepted": 0, "angle_from_the_leaving_atom": 58}, {"atoms": "Sn6–O8", "group": "OH", "length_ang": 2.004, "bond_order": 0.65, "charge": -0.95, "hydrogen_bonds_accepted": 0, "angle_from_the_leaving_atom": 170}, {"atoms": "Sn6–O9", "group": "OH", "length_ang": 2.029, "bond_order": 0.57, "charge": -0.89, "hydrogen_bonds_accepted": 1, "angle_from_the_leaving_atom": 76}, {"atoms": "Sn6–F10", "group": "F", "length_ang": 2.038, "bond_order": 0.44, "charge": -0.7, "hydrogen_bonds_accepted": 0, "angle_from_the_leaving_atom": 93}, {"atoms": "Sn6–O12", "group": "OH", "length_ang": 2.077, "bond_order": 0.49, "charge": -0.89, "hydrogen_bonds_accepted": 1, "angle_from_the_leaving_atom": 84}]}, {"point": "the products' complex", "molecules": "SnH₈O₆ + SnH₆O₅F⁻", "free_energy_at_25_C_kJ_per_mol": {"ωB97M-V": -94.9, "PBE0-D3(BJ)": -74.7, "r²SCAN-D4": -111.0, "LC-ωPBE-D3(BJ)": -86.3, "ωB97M-V in C-PCM": -116.7}, "energy_without_thermal_terms_by_ωB97M-V_kJ_per_mol": -188.6, "centre": "Sn6", "centre's_charge": 1.98, "centre's_neighbours": [{"atoms": "Sn6–O5", "group": "OH(Sn), which leaves", "length_ang": 6.353, "bond_order": 0, "charge": -0.98, "hydrogen_bonds_accepted": 0}, {"atoms": "Sn6–O7", "group": "OH₂", "length_ang": 2.233, "bond_order": 0.3, "charge": -0.75, "hydrogen_bonds_accepted": 0}, {"atoms": "Sn6–O8", "group": "OH", "length_ang": 2.044, "bond_order": 0.58, "charge": -0.98, "hydrogen_bonds_accepted": 0}, {"atoms": "Sn6–F10", "group": "F", "length_ang": 2.035, "bond_order": 0.44, "charge": -0.7, "hydrogen_bonds_accepted": 0}, {"atoms": "Sn6–O11", "group": "OH", "length_ang": 2.071, "bond_order": 0.5, "charge": -0.88, "hydrogen_bonds_accepted": 1}, {"atoms": "Sn6–O12", "group": "OH", "length_ang": 2.044, "bond_order": 0.58, "charge": -0.98, "hydrogen_bonds_accepted": 0}, {"atoms": "Sn6–O13", "group": "OH", "length_ang": 2.061, "bond_order": 0.51, "charge": -0.89, "hydrogen_bonds_accepted": 1}]}], "barrier": {"at_25_C_kJ_per_mol": {"ωB97M-V": 55.8, "PBE0-D3(BJ)": 49.9, "r²SCAN-D4": 56.1, "LC-ωPBE-D3(BJ)": 55.2, "ωB97M-V in C-PCM": 45.7}, "range_over_the_methods_kJ_per_mol": 10.4, "that_range_as_percent_of_ωB97M-V's_barrier": 19, "by_ωB97M-V_it_runs": "from intermediate 1 to saddle 2", "its_parts_by_ωB97M-V_kJ_per_mol": {"energy_in_a_vacuum": 47.4, "the_continuum": 5.6, "zero_point_energy": 0.7, "thermal_enthalpy": -2.4, "minus_T_times_entropy": 4.5}, "the_same_rise_by_the_structures'_B3LYP-D4_kJ_per_mol": 51.2}, "rates": [{"celsius": 25, "barrier_by_ωB97M-V_kJ_per_mol": 55.8, "log10_of_the_rate_per_second_with_1_mol_per_L_of_etchant": {"ωB97M-V": 3.0, "PBE0-D3(BJ)": 4.0, "r²SCAN-D4": 3.0, "LC-ωPBE-D3(BJ)": 3.1, "ωB97M-V in C-PCM": 4.8}}, {"celsius": 80, "barrier_by_ωB97M-V_kJ_per_mol": 56.8, "log10_of_the_rate_per_second_with_1_mol_per_L_of_etchant": {"ωB97M-V": 4.5, "PBE0-D3(BJ)": 5.3, "r²SCAN-D4": 4.4, "LC-ωPBE-D3(BJ)": 4.5, "ωB97M-V in C-PCM": 6.0}}], "net_reaction": {"about": "That bond's reaction with the neutral reagent, between separate molecules in the continuum with no explicit water, each at 1 mol/L but for water, which is pure. Against eight measured equilibria, ωB97M-V's net reactions are 28 kJ/mol (109%) too favourable for the four in which HF replaces a borate's OH, and 6 (47%) off on average for the rest. Against the NBS tables (Wagman et al., J. Phys. Chem. Ref. Data 11, Suppl. 2, 1982), ωB97M-V in SMD hydrates a lone HF 14 kJ/mol (43%) too weakly, and a water 4 kJ/mol (16%) too strongly, which by itself makes the side with HF too high.", "smiles": "F + [OH][Sn]([OH])([OH])[O][Sn]([OH])([OH])[OH] >> [OH][Sn]([OH])([OH])[F] + [OH][Sn]([OH])([OH])[OH]", "free_energy_at_25_C_kJ_per_mol": {"ωB97M-V": -36.4, "PBE0-D3(BJ)": -34.4, "r²SCAN-D4": -37.4, "LC-ωPBE-D3(BJ)": -36.9, "CCSD(T)": -28.8, "ωB97M-V in C-PCM": -29.8}, "energy_without_thermal_terms_by_ωB97M-V_kJ_per_mol": -13.9}, "other_saddles_or_held_points": {"about": "These are the structures' own B3LYP-D4 energies, with no thermal terms, above the reactants' complex. None is on the paths above.", "list": [{"between": ["intermediate 1", "an intermediate with the bond whole, and a new group other than water on the metal"], "is_a_saddle": true, "energy_kJ_per_mol": 11.8, "changing_bonds_ang": ["O–H 1.14", "O–H 1.09", "O–H 1.40", "O–H 1.30"]}, {"between": ["intermediate 1", "an intermediate with the bond whole, and a new group other than water on the metal"], "is_a_saddle": true, "energy_kJ_per_mol": 25.2, "changing_bonds_ang": ["Sn–O 2.32", "O–H 1.17", "O–H 1.68", "O–H 1.25"]}, {"between": ["the reactants' complex", "an intermediate with the bond whole, and a new group other than water on the metal"], "is_a_saddle": true, "energy_kJ_per_mol": 26.2, "changing_bonds_ang": ["Sn–F 2.90"]}, {"between": ["the products' complex", "an intermediate with the bond whole, and a new group other than water on the metal"], "is_a_saddle": true, "energy_kJ_per_mol": 28.0, "changing_bonds_ang": ["O–Sn 2.88"]}, {"between": ["the reactants' complex", "an intermediate with the bond whole, and a new group other than water on the metal"], "is_a_saddle": true, "energy_kJ_per_mol": 56.7, "changing_bonds_ang": ["Sn–F 2.78", "F–H 1.02", "O–H 1.39"]}]}, "starts_in_the_search": 10840, "series": ["M(OH)₃–OM(OH)₃, in which what changes is the element M", "Sn(OH)₃ bound to a metal through O, in which what changes is the group that leaves", "Sn(OH)₃–OSn(OH)₃ with each etchant"], "structures_ang": {"the separate cluster": ["O -0.421 2.334 -2.634", "Sn 0.180 0.632 -1.827", "O -1.184 -0.805 -1.900", "O 1.748 0.266 -2.974", "O 0.705 0.895 0.064", "Sn 0.072 -0.106 1.635", "O -0.636 1.274 2.857", "O -1.339 -1.302 0.886", "O 1.493 -1.067 2.622", "H -1.204 2.687 -2.177", "H -1.347 -1.128 -0.982", "H 2.152 -0.593 -2.761", "H -0.697 0.946 3.771", "H -1.331 -2.187 1.290", "H 1.810 -1.846 2.132"], "the reactants' complex": ["O 0.036 1.846 -3.497", "Sn 0.394 1.258 -1.573", "O -0.335 2.964 -0.707", "O 2.364 1.796 -1.586", "O 0.617 0.368 0.356", "Sn -0.070 -1.395 1.320", "O -1.946 -0.870 0.659", "O -0.677 -3.084 2.262", "O -0.344 -0.132 3.069", "F 0.759 1.891 2.477", "O -1.751 0.606 -1.424", "O 0.221 -2.420 -0.585", "O 1.821 -1.809 1.911", "O 0.708 -0.667 -2.279", "H -0.234 2.777 -3.510", "H 0.384 3.608 -0.613", "H -2.519 -1.643 0.535", "H -2.353 1.362 -1.327", "H -1.632 -3.218 2.165", "H -1.281 0.036 3.263", "H 0.958 -3.052 -0.561", "H 2.784 1.560 -0.745", "H 2.434 -1.161 1.532", "H -1.898 0.012 -0.601", "H 0.250 -0.811 -3.122", "H 0.131 0.834 2.886", "H 0.747 1.072 1.050", "H 0.432 -1.726 -1.355"], "saddle 1": ["O -2.952 0.998 -1.234", "Sn -0.982 1.313 -0.847", "O -0.671 2.934 -2.031", "O 1.011 1.868 2.213", "O -0.871 -0.460 0.316", "Sn 0.618 -1.893 0.934", "O 1.941 -1.027 -0.333", "O 1.875 -3.410 1.454", "O 0.712 -0.842 2.655", "F 0.342 -2.190 -2.066", "O 1.173 1.438 -0.437", "O -0.430 0.015 -2.469", "O -0.829 -3.277 0.841", "O -1.343 2.309 0.905", "H -3.057 0.429 -2.012", "H -1.495 3.164 -2.489", "H 0.092 2.113 1.945", "H 1.697 -1.415 -1.203", "H 2.796 -3.111 1.409", "H 1.320 -1.262 3.285", "H 1.569 0.501 -0.472", "H 1.282 1.693 0.526", "H -0.080 -1.021 -2.282", "H 0.179 0.431 -3.101", "H -1.641 -2.910 0.457", "H -1.673 -0.542 0.858", "H -1.526 3.245 0.732", "H 0.944 0.909 2.446"], "intermediate 1": ["O -0.433 2.091 -3.235", "Sn -0.538 1.256 -1.380", "O -0.170 2.898 -0.211", "O 1.483 0.817 -1.290", "O -0.797 0.098 0.438", "Sn 0.143 -1.589 1.320", "O -1.590 -2.218 2.166", "O 1.283 -3.056 2.131", "O 2.039 -0.829 0.521", "F 0.548 -0.295 2.858", "O -2.562 1.425 -1.495", "O -0.122 -2.467 -0.525", "O 1.164 2.312 2.131", "O -0.688 -0.763 -2.324", "H 0.490 2.220 -3.499", "H -0.993 3.375 -0.021", "H 1.864 -0.128 -0.235", "H -2.336 -1.672 1.873", "H 0.740 -3.625 2.698", "H 2.583 -0.387 1.194", "H 0.609 -3.061 -0.753", "H 1.809 0.476 -2.138", "H 0.929 1.394 2.372", "H -2.978 0.987 -0.737", "H -1.584 -0.948 -2.651", "H 0.667 2.497 1.297", "H -1.098 0.699 1.139", "H -0.462 -1.507 -1.645"], "saddle 2": ["O -0.474 1.584 -2.608", "Sn -0.948 1.483 -0.605", "O -0.478 3.407 -0.118", "O 1.195 0.954 -0.319", "O -1.239 0.787 1.290", "Sn 0.251 -1.883 2.182", "O -1.731 -1.668 2.306", "O 0.862 -3.696 2.777", "O 1.749 -0.605 1.691", "F 0.490 -1.230 4.098", "O -2.936 1.843 -0.855", "O 0.118 -2.352 0.163", "O 1.743 0.087 -2.830", "O -1.258 -0.643 -1.107", "H -0.358 2.511 -2.872", "H 0.479 3.502 0.005", "H 1.407 0.348 0.463", "H -1.867 -0.758 1.952", "H 0.868 -4.310 2.025", "H 2.040 -0.103 2.470", "H 0.995 -2.413 -0.247", "H 1.586 0.552 -1.137", "H 0.942 0.667 -2.945", "H -3.115 2.114 -1.769", "H -0.675 -1.340 -0.608", "H 2.463 0.546 -3.287", "H -0.946 1.437 1.947", "H -1.164 -0.823 -2.057"], "the products' complex": ["O 1.518 -0.892 0.754", "Sn 1.407 1.137 1.599", "O 1.586 0.172 3.385", "O 3.426 1.319 1.362", "O 1.001 2.996 2.345", "Sn -1.698 -1.231 -1.554", "O 0.103 -0.021 -2.084", "O -2.746 -0.220 -2.988", "O -0.758 0.780 1.804", "F -3.315 -2.335 -0.999", "O -0.605 -2.030 0.014", "O -0.945 -2.678 -2.787", "O -2.165 0.272 -0.225", "O 0.976 1.627 -0.354", "H 1.962 -1.514 1.353", "H 1.675 0.824 4.097", "H 3.627 1.687 0.488", "H 0.859 -0.568 -2.351", "H -2.669 -0.657 -3.850", "H 0.632 -1.353 0.449", "H 1.807 3.535 2.334", "H -0.971 0.097 2.461", "H -1.315 0.569 0.951", "H 0.464 2.450 -0.397", "H -1.440 -2.711 -3.620", "H -2.463 1.078 -0.673", "H -0.401 -2.963 -0.152", "H 0.448 0.631 -1.363"]}, "run_times": ["search by a learned potential (OrbMol-v2) plus a model of solvation (28 atoms): 716 s on 32 vCPUs (AMD EPYC).", "convergence of saddles, with the descents to their ends, by B3LYP-D4 in C-PCM water, in PySCF, 15 runs (28 atoms): 508 to 2,187 s each on 16 vCPUs (AMD EPYC, Intel Xeon).", "relaxation of the lowest candidates by B3LYP-D4 in C-PCM water, in PySCF, 7 runs (28 atoms): 117 to 634 s each on 16 vCPUs (AMD EPYC, Intel Xeon).", "search by a learned potential (OrbMol-v2) plus a model of solvation, 5 runs (13 to 28 atoms): 139 to 2,198 s each on 16 vCPUs (AMD EPYC).", "vibrations by B3LYP-D4 in C-PCM water, in PySCF, 7 runs (28 atoms): 822 to 1,468 s each on 32 vCPUs (AMD EPYC, Intel Xeon).", "def2-TZVPD single points in PySCF, in four functionals in SMD water, and in ωB97M-V also in C-PCM and a vacuum, 18 runs (28 atoms): 726 to 1,559 s each on 8 vCPUs (AMD EPYC, Intel Xeon).", "relaxation of the lowest candidates by B3LYP-D4 in C-PCM water, in PySCF (15 atoms): 288 s on 8 vCPUs (AMD EPYC).", "vibrations by B3LYP-D4 in C-PCM water, in PySCF (15 atoms): 254 s on 16 vCPUs (AMD EPYC).", "relaxation of the lowest candidates by B3LYP-D4 in C-PCM water, in PySCF, 4 runs (2 to 13 atoms): 12 to 130 s each on 4 vCPUs (AMD EPYC).", "vibrations by B3LYP-D4 in C-PCM water, in PySCF, 4 runs (2 to 13 atoms): 7 to 176 s each on 4 vCPUs (AMD EPYC, Intel Xeon).", "search by a learned potential (OrbMol-v2) plus a model of solvation, 3 runs (2 to 9 atoms): 11 to 213 s each on 4 vCPUs (AMD EPYC).", "def2-TZVPD single points in PySCF, in four functionals in SMD water, and in ωB97M-V also in C-PCM and a vacuum, 5 runs (2 to 15 atoms): 11 to 378 s each on 4 vCPUs (AMD EPYC)."]}